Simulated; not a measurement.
{"step": "Si2H6* → SiH3SiH2* + H*", "covered_by": "Cl*, 6 in the cell, or 5.7 a nm²", "face": "δ-Ni₂Si(100)", "about": "Part of a network of reactions for the thermal atomic layer deposition of Ni2Si on itself. The slab was cut from the crystal at rev-vdW-DF2's lattice (a = 5.016, b = 3.715, c = 7.040 Å), and is 6.9 Å thick, with its lowest 44% of atoms held and Ni outermost. In rev-vdW-DF2 it had the lowest surface energy, by only 1 to 3%, of 57 endings of 9 low-index faces that aren't polar, each in its smallest cell, at chemical potentials midway between those of the film's equilibria with its two neighbouring solids. In rev-vdW-DF2's tests of this slab with Cl, CO and an adatom, a finer k-mesh than the energies' moved an energy of adsorption by up to 0.007 eV (0.5%), a wider cell (where the site was the same) by 0.009 eV (0.7%), and more held layers by 0.07 eV (5.0%), where the percentages are of those energies' mean size. The film is taken to be this form of the crystal, though it may grow in another, or be amorphous.", "method": "Plane-wave PAW DFT in our DFT code. rev-vdW-DF2 made the structures and vibrations, from starts that learned potentials proposed, and r²SCAN+rVV10, optB88-vdW and RPBE are single points on those structures. optB88-vdW is close kin to rev-vdW-DF2, so their agreement shows little. RPBE has no dispersion, so it binds large fragments too weakly, to the slab and to each other. A star marks what is adsorbed. Energies are electronic, with no zero-point energy unless they say so. PET-MAD ran with D3 dispersion. The slab is Ni48Si24, with its lowest 32 atoms held, in a cell of 1.05 nm² by 22.5 Å, with a dipole correction. Its k-mesh is 2×2 shifted for structures and 3×3 for energies, which are extrapolated from a Gaussian smearing of 0.2 eV. Each energy had a search for lower electronic states. rev-vdW-DF2's also tested for a magnet, and the other methods have spin only where it found one. In a bond or a structure the slab's atoms are marked (s) and the layer's (l), and z is from the slab's highest atom under the layer alone. Atoms count as bonded within 1.22 times the sum of their covalent radii plus 0.1 Å, and hollows of different stacking aren't told apart. Wavenumbers are with the slab held still, so by the reduced mass the stretch of a bond to one of its atoms is too low, by up to about half where that atom is much the lighter. The layer is held still too, so the stretch of a heavy atom's bond to one of its light atoms can be several times too low. The layer's copies are spectators, and whatever the equation names is added to them. Every structure has that same count, which stay whole on the slab but are arranged anew, and its energy is taken against the layer alone, as its own search arranged it, which needn't be the lowest way. What is added can squeeze the spectators into the rest of a small cell, which can cost more than on a wide face at this coverage. Only a metal atom that is added, bare or in a complex, may bond to spectators, and not if one of its ligands is their like. Any other bond to one counts as another species, and so as another step. Whether such a layer would form, or last at a process's temperature, isn't tested here. Each reactant and product is at its lowest found, in a cell of its own with the whole layer. But Si2H6* was sought by landing the free molecule, so a lower form may lie behind a barrier. A path may pass through such a form, and the values still count from the given one.", "the_layer_alone_in_rev-vdW-DF2": {"copies_by_their_bonds": {"Cl to 2 Ni": 4, "Cl to 1 Ni and 1 Si": 2}}, "search": "The learned potential PET-MAD began 18 scans and 40 guesses with the bonds half made, tried tops in 64 further arrangements of the spectators, and refined the lowest. DFT tried 3 of its lowest paths, and a lower one may exist. Moves between sites, of the spectators too, are taken to be faster than the step.", "known_errors": ["Against 15 barriers of small molecules on Ru, Rh, Ir and NiAl, derived from measurements (three are those of functionals that match molecular beams, one of them RPBE), the mean absolute error was 0.41 eV (46% of the mean size) in rev-vdW-DF2, 0.50 (55%) in r²SCAN+rVV10, 0.35 (39%) in optB88-vdW and 0.16 (18%) in RPBE. On average rev-vdW-DF2 put the 7 from the gas 0.56 eV (77%) too low, the 5 splittings on the surface 0.29 eV (31%) too low and the 3 recombinations 0.28 eV (22%) too high. In rev-vdW-DF2, 29 differences between them of over 0.2 eV (0.87 on average) were 58% off, and 86% had the right sign. So rev-vdW-DF2 missed our pass mark (0.2 eV and 25%, with differences under 50% off and 85% right in sign). RPBE met it. Trends between faces are barely tested. No measured case had a halogen, a precursor or a large ligand, or was on Mo or a silicide.", "That check is of clean faces. Among spectators only two values were checked, water's binding among O on Ru and CO's barrier to burning among O on Rh (with 0.44 of a layer, against the measured 0.5), and the mean absolute error was 0.18 eV (20% of the mean size) in rev-vdW-DF2, 0.33 (37%) in r²SCAN+rVV10, 0.18 (21%) in optB88-vdW and 0.27 (30%) in RPBE. These are too few for a pass.", "A lower arrangement may exist. A fragment that is no step's reactant has seldom had such a start.", "Of 161 random states and tops on covered faces, a search twice as long from another seed found one lower by over 0.1 eV for 29 (18%), by 1.12 eV at most, and only a higher one for 25. It found one for 1 of the 2 that had none.", "In 14 random cases with no spin in the narrower cells, VASP's r²SCAN+rVV10 gave the saddles' heights over their two ends within 0.008 eV of this program's on average (1.0% of their mean size), and 0.04 eV at worst."], "outcome": "The top is a saddle that was converged on DFT's forces, with a negative curvature along its mode. DFT relaxations from its two sides gave the structures before and after it. Those could stop at 0.05 eV/Å, so either may be a shelf and no true minimum.", "top_above_the_reactants_eV": {"covered": {"rev-vdW-DF2": 0.44, "r²SCAN+rVV10": 0.34, "optB88-vdW": 0.66, "RPBE": 0.82, "range": "0.48 eV, 85% of their mean size (0.32 eV without RPBE)"}, "clean": {"rev-vdW-DF2": 0.02, "r²SCAN+rVV10": 0.01, "optB88-vdW": 0.04, "RPBE": 0.03}}, "top_above_the_free_molecule_eV": {"covered": {"rev-vdW-DF2": -1.08, "r²SCAN+rVV10": -1.48, "optB88-vdW": -0.79, "RPBE": 0.33, "range": "1.81 eV, 197% of their mean size (0.69 eV without RPBE)", "signs": "differ, but only by RPBE's"}, "clean": {"rev-vdW-DF2": -2.98, "r²SCAN+rVV10": -3.44, "optB88-vdW": -2.67, "RPBE": -2.03}}, "top_above_the_products_eV": {"covered": {"rev-vdW-DF2": 0.97, "r²SCAN+rVV10": 1.08, "optB88-vdW": 0.98, "RPBE": 0.78, "range": "0.30 eV, 31% of their mean size (0.11 eV without RPBE)"}, "clean": {"rev-vdW-DF2": 0.15, "r²SCAN+rVV10": 0.15, "optB88-vdW": 0.13, "RPBE": 0.13}}, "reaction_energy_eV": {"clean": {"rev-vdW-DF2": -0.13, "r²SCAN+rVV10": -0.14, "optB88-vdW": -0.1, "RPBE": -0.1}}, "rise_of_the_top_from_the_clean_face_eV": {"rev-vdW-DF2": 1.91, "r²SCAN+rVV10": 1.96, "optB88-vdW": 1.88, "RPBE": 2.36, "range": "0.48 eV, 24% of their mean size (0.08 eV without RPBE)", "signs": "agree"}, "entrance": "PET-MAD pressed the molecule through the layer onto the slab and lifted it off in several ways, and DFT relaxed only the highest point of the lowest one or two, with the height of its centre held and springs that keep its bonds from stretching far, which can raise it. A point whose layer then moved by over 0.8 Å is passed over, so the easiest way in may be lower. It lay 3.6 Å from the slab, and at -0.28 eV against the free molecule in rev-vdW-DF2. So no clear barrier over the gas was seen, but the potential may hide one further in. The layer moved by up to 0.3 Å in that relaxation, so a point further in may lie higher.", "rates": {"about": "By transition-state theory, at kT/h over the highest in free energy of the top and the two sides, with no tunnelling, diffusion or count of equivalent paths. Where two fragments meet, a constant is per site, and is to be multiplied by both coverages. The adsorbate's atoms vibrate harmonically on a rigid slab, with imaginary modes and those under 50 cm⁻¹ raised to that, which understates the entropy of what is loosely bound. They leave out the layer's own vibrations and the entropy of its arrangements.", "°C": [200, 300, 400], "forward": {"rev-vdW-DF2_zero_point_change_to_the_top_eV": -0.05, "rev-vdW-DF2_prefactor_over_the_top_at_300_°C_per_s": "6.9e+11", "log10_rate_constant_per_s": {"rev-vdW-DF2": [7.6, 8.4, 8.9], "r²SCAN+rVV10": [8.7, 9.3, 9.6], "optB88-vdW": [5.3, 6.4, 7.2], "RPBE": [3.6, 5.0, 6.1], "range": [5.1, 4.3, 3.5], "range_without_RPBE": [3.4, 2.9, 2.4]}}, "backward": {"rev-vdW-DF2_zero_point_change_to_the_top_eV": -0.03, "rev-vdW-DF2_prefactor_over_the_top_at_300_°C_per_s": "7.2e+12", "log10_rate_constant_per_s": {"rev-vdW-DF2": [2.7, 4.5, 5.8], "r²SCAN+rVV10": [1.6, 3.6, 5.0], "optB88-vdW": [2.7, 4.5, 5.8], "RPBE": [4.8, 6.2, 7.2], "range": [3.2, 2.6, 2.2], "range_without_RPBE": [1.1, 0.9, 0.8]}}, "from_the_gas": {"about": "Of an ideal gas that is trapped at every collision, and then either leaves or takes this step, on 15 sites a nm². It assumes a free way to where the path begins, which may be a ready hole in the layer, so the real chance may be orders of magnitude lower.", "collisions_per_site_and_s_at_10_Pa": [10000.0, 9300.0, 8600.0], "log10_chance_per_collision_if_the_way_in_is_free": {"rev-vdW-DF2": [0.0, 0.0, 0.0], "r²SCAN+rVV10": [0.0, 0.0, 0.0], "optB88-vdW": [0.0, 0.0, 0.0], "RPBE": [-8.6, -7.9, -7.4], "range": [8.6, 7.9, 7.4], "range_without_RPBE": [0.0, 0.0, 0.0]}}}, "in_rev-vdW-DF2": {"apart": {"Si2H6*": "Si to 2 Ni; H to 1 Ni (×2)", "H*": "H to 2 Ni", "SiH3SiH2*": "Si to 3 Ni and 1 Si; H to 1 Ni (×2); Si to 2 Ni"}, "along_the_path": {"before": {"eV_against_the_top_on_the_structures_mesh": 0.0, "parting_Si1–H2_Å": 1.75, "bonded": "Si to 2 Ni (×2); H to 1 Ni (×4)"}, "top": {"eV_against_the_top_on_the_structures_mesh": 0.0, "parting_Si1–H2_Å": 1.91, "bonded": "Si to 2 Ni (×2); H to 1 Ni (×4)"}, "after": {"eV_against_the_top_on_the_structures_mesh": -0.21, "parting_Si1–H2_Å": 3.38, "bonded": "Si to 2 Ni and 1 Si; H to 2 Ni; H to 1 Ni (×3); Si to 2 Ni"}}, "at_the_top": {"bonds_to_the_slab_Å": {"Si1–Ni(s)": [2.28, 2.43], "H2–Ni(s)": [1.51], "H3–Ni(s)": [1.67], "Si5–Ni(s)": [2.32, 2.44], "H7–Ni(s)": [1.54], "H8–Ni(s)": [1.63]}, "own_bonds_Å": {"Si1–H3": 1.59, "Si1–H4": 1.5, "Si1–Si5": 2.38, "Si5–H6": 1.5, "Si5–H7": 1.71, "Si5–H8": 1.59}, "bader_charge_e": 0.21, "bader_charges_e": {"Si1": 1.47, "H2": -0.19, "H3": -0.54, "H4": -0.6, "Si5": 1.57, "H6": -0.59, "H7": -0.38, "H8": -0.53}, "work_function_eV": {"the_layer_alone": 5.86, "with_it": 5.29}, "wavenumbers_cm-1": "61 142 146 205 220 326 346 387 394 441 584 604 646 662 706 1110 1216 1348 1614 1633 1653 1759 2103 2112", "to_the_nearest_spectators_Å": ["H8–Cl(l) 2.49", "H3–Cl(l) 2.52", "H2–Cl(l) 2.97"], "structure_Å": "Si1 0.00 0.00 1.57; H2 0.65 -1.71 1.02; H3 1.28 0.76 1.02; H4 0.45 -0.42 2.93; Si5 -1.66 1.70 1.59; H6 -1.93 2.22 2.97; H7 -3.32 1.93 1.26; H8 -1.07 3.02 0.94; Ni(s) 1.17 0.24 -0.56; Ni(s) -0.47 -1.61 0.02; Ni(s) -1.47 2.73 -0.61; Ni(s) -3.24 0.99 0.04; Cl(l) 0.51 4.88 1.45; Cl(l) 3.27 2.26 1.45; Cl(l) 3.36 -2.81 1.48"}}, "doubts": ["Some of these results are doubtful; see the notes after them."], "notes_on_the_results": {"doubts": ["On PET-MAD 9 of 56 starts of Si2H6* broke up, so it may split where it reaches the slab, as most of those starts put it in a ready hole in the layer. Its state is only the lowest that stayed whole.", "On PET-MAD 20 of 40 starts of Si2H6* on the clean face broke up, so it may split as it lands. Its state is only the lowest that stayed whole.", "On a rigid slab the saddle has no imaginary mode, so its lowest one is left out of the rates."]}, "run_times": ["a search for a fragment's layers with the learned potential PET-MAD (86 atoms): 2,637 s on 16 vCPUs (AMD EPYC).", "anneals by molecular dynamics, and relaxations with a learned potential, and not DFT (78 atoms): 63 s on one shared H100.", "relaxations with a learned potential, and not DFT (78 atoms): 1 s on one shared H100.", "rev-vdW-DF2 relaxation of a slab in our DFT code, 4 runs (78 atoms): 54 to 76 s each on 16 vCPUs (AMD EPYC).", "rev-vdW-DF2 single point on a slab in our DFT code, with a search for lower electronic states, 3 runs (78 to 86 atoms): 32 to 285 s each on 16 vCPUs (AMD EPYC, Intel Xeon).", "a search for a fragment's poses with the learned potential PET-MAD (80 atoms): 359 s on 16 vCPUs (AMD EPYC).", "a search for a step's saddles with the learned potential PET-MAD, 2 runs (80 to 86 atoms): 597 to 1,024 s each on 16 vCPUs (AMD EPYC, Intel Xeon).", "a search for a fragment's poses among spectators with the learned potential PET-MAD (86 atoms): 772 s on 16 vCPUs (Intel Xeon).", "rev-vdW-DF2 search for a saddle and its ends in our DFT code, with the learned potential PET-MAD choosing the steps (86 atoms): 2,253 s on 16 vCPUs (Intel Xeon).", "r²SCAN+rVV10 single point on a slab in our DFT code, with a search for lower electronic states, 2 runs (78 to 86 atoms): 115 to 183 s each on 16 vCPUs (AMD EPYC).", "optB88-vdW single point on a slab in our DFT code, with a search for lower electronic states, 2 runs (78 to 86 atoms): 41 s each on 16 vCPUs (AMD EPYC).", "RPBE single point on a slab in our DFT code, with a search for lower electronic states, 2 runs (78 to 86 atoms): 54 to 98 s each on 16 vCPUs (AMD EPYC, Intel Xeon).", "rev-vdW-DF2 force constants of an adsorbate by finite differences in our DFT code, 2 runs (86 atoms): 308 to 373 s each on 16 vCPUs (AMD EPYC, Intel Xeon)."]}